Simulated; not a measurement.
{"formula": "Sc2Ga8Al", "space_group": "P4/mmm", "property": "relaxed structure and formation energy", "method": {"name": "r²SCAN", "program": "dft", "known_error": "On alloys and other crystals with few anions or none in our tests, it missed measured formation enthalpies by 0.05 eV per atom and volumes by 1.5% on average. Its competing phases and elements may have used any of our builds. Put on one zero, their energies agreed within 0.13 meV per atom in nine of ten, but about one magnetic run in fifty ended in another state."}, "notes": ["A learned potential took the relaxation's first steps, and DFT finished it. No distortion of lower symmetry was looked for, except any that an order of spins or orbitals brings, so the crystal may be unstable against one.", "The hull is built from a list of measured and predicted phases of these elements, in the same method. Most of those were relaxed by a learned potential and then loosely by DFT, which in a few left the potential's cell as it was.", "In our tests the cohesive energies of 22 transition metals missed by 0.4 eV per atom on average, and a compound carries its elements' errors in proportion.", "The states at the Fermi level are averaged over about 0.1 eV.", "A label such as Ga1 counts that element's sites, in the structure's order.", "The formation energy is relative to hcp Sc (ferromagnetic in r²SCAN, unlike the real metal; the moments lower that metal by about 40 meV per Sc atom), α-Ga and fcc Al.", "Our list of phases has no other structure of this formula, so none was compared."], "structure": {"cell": {"a": 4.02, "c": 11.955}, "sites": [["Sc", "2g", 0, 0, 0.3303], ["Ga", "2e", 0, 0.5, 0.5], ["Ga", "2h", 0.5, 0.5, 0.3239], ["Ga", "4i", 0, 0.5, 0.1473], ["Al", "1a", 0, 0, 0]], "relaxed_in": "r²SCAN", "before_relaxation": {"source": "a calculated one from the Alexandria database", "space_group": "P4/mmm", "cell": {"a": 4.314, "c": 10.818}, "sites": [["Sc", "2g", 0, 0, 0.3173], ["Ga", "2e", 0, 0.5, 0.5], ["Ga", "2h", 0.5, 0.5, 0.3177], ["Ga", "4i", 0, 0.5, 0.1369], ["Al", "1a", 0, 0, 0]]}}, "values": {"formation_energy_eV_per_atom": -0.311, "energy_above_hull_meV_per_atom": 62, "cohesive_energy_eV_per_atom": 3.43, "band_gap_eV": 0.0, "states_at_fermi_level_per_eV_per_atom": 0.29, "unenhanced_sommerfeld_coefficient_mJ_per_K2_per_mol_of_atoms": 0.69, "density_g_per_cm3": 5.8, "volume_Å3_per_atom": 17.57, "magnetic_order": "none", "dimensions_of_bonding": 3, "is_polar": false, "nearest_neighbours_Å": {"Ga–Al": 2.67, "Ga–Ga": 2.84, "Sc–Ga": 2.84}, "neighbours": {"Sc": "12 Ga (4 at 2.84, 4 at 2.86 and 4 at 2.97 Å) [cuboctahedron]", "Ga1": "8 Ga (4 at 2.84 and 4 at 2.91 Å) and 4 Sc at 2.86 Å [cuboctahedron]", "Ga2": "4 Sc at 2.84 Å and 8 Ga at 2.91 Å [cuboctahedron]", "Ga3": "2 Al at 2.67 Å, 6 Ga (4 at 2.84 and 2 at 2.91 Å) and 2 Sc at 2.97 Å", "Al": "8 Ga at 2.67 Å [distorted cube]"}, "shortest_distances_of_other_pairs_Å": {"Sc–Al": 3.95}, "lowest_mixture_of_other_formulas": [{"formula": "ScGa3", "space_group": "Pm-3m", "share_of_atoms": 0.727, "formation_energy_eV_per_atom": -0.513, "structure_is_from": "the Materials Project"}, {"formula": "Ga", "share_of_atoms": 0.182}, {"formula": "Al", "share_of_atoms": 0.091}], "energy_above_that_mixture_meV_per_atom": 62}, "notes_on_the_results": {"notes": ["No lower state came from starting with parallel or opposed spins."]}, "run_times": {"relaxation_and_ground_state": ["The learned potential PET-MAD, first guess at the structure, which DFT may not use (11 atoms): 12 s on 4 vCPUs (AMD EPYC).", "r²SCAN single point, 10 runs (11 atoms): from 7 s (243 k-points, light settings) to 21 s (243 k-points, spin-polarised, light settings) on 4 vCPUs (AMD EPYC), summing to 2.0 min.", "r²SCAN single point, 4 runs (22 atoms, spin-polarised, light settings): from 8 s (100 k-points) to 15 s (128 k-points) on 16 vCPUs (AMD EPYC), summing to 46 s.", "r²SCAN relaxation, 3 runs (11 atoms): from 6 s (196 k-points, 2 steps) to 16 s (432 k-points, 6 steps) on 16 vCPUs (AMD EPYC), summing to 36 s.", "r²SCAN single point with band energies (11 atoms, 256 k-points, bands at 115 k-points): 6 s on 16 vCPUs (AMD EPYC).", "Together these used 32 vCPU-minutes."]}}